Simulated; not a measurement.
{"formula": "(C10H6)(C8H4N2)", "space_group": "P-1", "property": "band gap", "method": {"name": "HSE06, without phonons or spin–orbit coupling, but for the values that name the coupling", "program": "dft", "known_error": ""}, "notes": ["Coordinates of k are in the reciprocal axes of the conventional cell."], "values": {"band_gap_eV": 3.43, "gap_type": "indirect, but nearly direct", "valence_top_at": "zone-boundary point k = (0.5, −0.5, 0)", "conduction_bottom_at": "zone-boundary point k = (0, 0, 0.5)", "least_direct_gap_eV": 3.46, "least_direct_gap_at": "zone-boundary point k = (0.5, −0.5, 0)", "band_gap_with_spin_orbit_eV": 3.43}, "structure": {"cell": {"a": 7.033, "b": 7.286, "c": 8.059, "alpha": 114.96, "beta": 91.93, "gamma": 117.34}, "sites": [["C", "2i", 0.0176, 0.3001, 0.436], ["C", "2i", 0.0353, 0.6415, 0.6939], ["C", "2i", 0.0536, 0.4405, 0.6317], ["C", "2i", 0.1088, 0.3788, 0.7631], ["C", "2i", 0.159, 0.3229, 0.8712], ["C", "2i", 0.3961, 0.1237, 0.2398], ["C", "2i", 0.4499, 0.0616, 0.372], ["C", "2i", 0.4706, 0.8624, 0.3056], ["C", "2i", 0.4797, 0.1997, 0.5662], ["H", "2i", 0.0284, 0.1428, 0.3868], ["H", "2i", 0.0649, 0.7521, 0.8447], ["H", "2i", 0.2086, 0.2741, 0.9652], ["H", "2i", 0.4473, 0.7585, 0.1549], ["H", "2i", 0.4638, 0.3538, 0.6162], ["N", "2i", 0.3495, 0.1742, 0.1333]], "relaxed_in": "r²SCAN+rVV10", "starting_structure": "a measured one from the Crystallography Open Database"}, "ground_state": {"method": "r²SCAN+rVV10", "program": "dft", "energy_above_hull_meV_per_atom": 379, "band_gap_eV": 2.72, "magnetic_order": "none"}, "notes_on_the_results": {"notes": ["Spin–orbit coupling doesn't change the gap in r²SCAN on this structure, and so is taken not to change HSE06's.", "The remaining notes are on the crystal's structure and ground state.", "Its volume ends 8% smaller than in the measured structure from which it began. The calculation leaves out thermal and zero-point expansion."]}, "run_times": {"this_property": ["HSE06 single point with band energies (30 atoms, 36 k-points, bands at 7 k-points): 15 s on 16 vCPUs (Intel Xeon).", "r²SCAN single point, 2 runs (30 atoms): 6 s (36 k-points) and 16 s (144 k-points) on 16 vCPUs (Intel Xeon).", "r²SCAN single point with band energies, 3 runs (30 atoms, 36 k-points): from 6 s (bands at 15 k-points) to 13 s (bands at 125 k-points) on 16 vCPUs (Intel Xeon), summing to 30 s.", "r²SCAN+SOC single point with band energies (30 atoms, 36 k-points, with a search for the band edges over many further k-points): 19 s on 16 vCPUs (Intel Xeon).", "Together these used 23 vCPU-minutes.", "Of these, the runs added for a study of the band edges with spin–orbit coupling (methods run: r²SCAN, r²SCAN+SOC) used 19 vCPU-minutes.", "A calculation may also rest on runs that weren't added for it."]}}